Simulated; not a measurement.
{"formula": "Ba2RhO4", "space_group": "I4/mmm", "property": "surface energy and work function", "of": {"face": "(1 0 1)", "terminations": ["half a plane of Ba, with O at 0.55 Å beneath it as cut", "half a plane of Ba, with O at 0.77 Å beneath it as cut"]}, "method": {"name": "r²SCAN on a slab", "program": "dft", "known_error": "In our r²SCAN tests on four faces of Fe and Ni, work functions were 0.25 to 1.0 eV too low, and Fe's mean surface energy matched measurement; other magnets' are untested."}, "notes": ["The slab was started in the crystal's magnetic order, and no other was tried at the face.", "The surface stress is rough: in our test on one face of a metal, it went from 0.8 to 1.9 N/m with the mesh and the thickness.", "The moments are sizes, for each element's outermost atoms, however deep those lie. Each is within a sphere whose radius is about 0.4 of its atom's shortest bond, so a change in that bond at the face changes the value by that alone.", "The cut leaves half of one plane on each side, and a face that ends in a whole plane can have very different values.", "The cut breaks 26.9 Ba–O (2.69 to 2.83 Å) and 3.6 Rh–O (2.00 Å) bonds per nm², for the two new faces together.", "The slab's two sides differ, so its energy and stress are their means, and any pair of numbers is in the order of the terminations.", "The slab is bare and stoichiometric. A learned potential (PET-OMat) chose its cut and starting positions, from which r²SCAN relaxed it, with its middle held. A reconstruction may have been missed, and no other thickness was tried.", "The remaining notes are on the crystal's structure and ground state.", "Without a U, r²SCAN can turn an insulating oxide or halide with moments into a metal.", "r²SCAN can give a metal moments that are too large, or that the real one lacks, and can choose the wrong order."], "caution": "The crystal's structure or ground state is in some doubt; see the notes after the results.", "values": {"mean_surface_energy_J_per_m2": 1.04, "work_function_eV": [2.11, 3.55], "mean_tensile_surface_stress_averaged_over_directions_N_per_m": 1.6, "outer_atoms_move_out_from_slab_middle_A": [{"Ba": -0.19}, {"Ba": 0.0}], "moment_within_spheres_of_topmost_atoms_μB": [{"Rh": 0.5}, {"Rh": 1.17}], "their_moment_within_spheres_in_the_crystal_μB": [{"Rh": 0.59}, {"Rh": 0.59}]}, "structure": {"cell": {"a": 4.005, "c": 13.319}, "sites": [["Ba", "4e", 0, 0, 0.3556], ["Rh", "2a", 0, 0, 0], ["O", "4c", 0, 0.5, 0], ["O", "4e", 0, 0, 0.1538]], "relaxed_in": "r²SCAN", "starting_structure": "a calculated one, made by putting other elements into a structure from the Materials Project or the Crystallography Open Database and relaxing it with the learned potential PET-OMat", "slab": {"atoms": 42, "thickness_A": 11.5, "surface_cell": {"a": 7.24, "b": 8.01, "gamma": 73.9}}}, "ground_state": {"method": "r²SCAN", "program": "dft", "energy_above_hull_meV_per_atom": 10, "magnetic_order": "ferromagnetic", "kind_of_order_is_decided_in_this_method": false}, "notes_on_the_results": {"notes": ["Another cut of this face gives 1.16 J/m², as the mean of its two sides.", "Another cut of this face gives 1.09 J/m².", "The remaining notes are on the crystal's structure and ground state.", "The magnetic order is undecided, since the lowest states are too close to rank with confidence.", "The ground state leaves out spin–orbit coupling, which is strong on Rh, and can change or remove the moments, and with them the order and any gap."]}, "run_times": {"this_property": ["The learned potential PET-OMat, first guess at the structure, which DFT may not use (7 atoms): 10 s on 4 vCPUs (Intel Xeon).", "The learned potential PET-OMat, screening and relaxations of candidate slabs, 3 runs (at most 96 atoms): from 42 s (1 face) to 3.2 min (13 faces) on 16 vCPUs, summing to 4.8 min.", "r²SCAN relaxation in a fixed cell, 5 runs (spin-polarised, cell with vacuum): from 18 s (14 atoms, 81 k-points, 4 steps) to 3.6 min (42 atoms, 25 k-points, 8 steps) on 16 vCPUs (AMD EPYC), summing to 9.2 min.", "r²SCAN single point, 9 runs (spin-polarised): from 20 s (14 atoms, 196 k-points, cell with vacuum) to 3.5 min (42 atoms, 56 k-points, cell with vacuum) on 16 vCPUs (AMD EPYC), summing to 12 min.", "r²SCAN single point with band energies (28 atoms, 100 k-points, bands at 26 k-points, spin-polarised, cell with vacuum): 2.5 min on 16 vCPUs (AMD EPYC).", "Together these used 7.7 vCPU-hours.", "These runs were for 5 cuts of its faces together."]}}